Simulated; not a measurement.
{"series": "Ir(CH2CHCH)* → Ir* + CH2CHCH* on IrAl(110)", "what_changes": "the layer that covers the face", "about": "These values are gathered from the members' own records, and the series may have further members that aren't given here. A pair of members is compared in the methods that have both. The methods disagree on it if two put it in opposite orders, each by more than any stated margin, and it's otherwise too close to tell if one is within that margin. Signs are counted likewise. A percentage is null where the mean size is within the margin. Agreement between methods doesn't show that they're right.", "quantities": [{"quantity": "the top above the reactants, in eV", "methods_and_checks": ["Plane-wave PAW DFT. rev-vdW-DF2 made the structures and vibrations, from starts that learned potentials proposed, and r²SCAN+rVV10, optB88-vdW and RPBE are single points on those structures. optB88-vdW is close kin to rev-vdW-DF2, so their agreement shows little. RPBE has no dispersion, so it binds large fragments too weakly, to the slab and to each other. A star marks what is adsorbed. Energies are electronic, with no zero-point energy unless they say so. PET-MAD ran with D3 dispersion. A covered cell keeps its whole layer, and no barrier to getting through that is counted. Against 15 barriers of small molecules on Ru, Rh, Ir and NiAl, derived from measurements (three are those of functionals that match molecular beams, one of them RPBE), the mean absolute error was 0.41 eV (46% of the mean size) in rev-vdW-DF2, 0.50 (55%) in r²SCAN+rVV10, 0.35 (39%) in optB88-vdW and 0.16 (18%) in RPBE. On average rev-vdW-DF2 put the 7 from the gas 0.56 eV (77%) too low, the 5 splittings on the surface 0.29 eV (31%) too low and the 3 recombinations 0.28 eV (22%) too high. In rev-vdW-DF2, 29 differences between them of over 0.2 eV (0.87 on average) were 58% off, and 86% had the right sign. So rev-vdW-DF2 missed our pass mark (0.2 eV and 25%, with differences under 50% off and 85% right in sign). RPBE met it. Trends between faces are barely tested. No measured case had a halogen, a precursor or a large ligand, or was on Mo or a silicide. That check is of clean faces. Among spectators only two values were checked, water's binding among O on Ru and CO's barrier to burning among O on Rh (with 0.44 of a layer, against the measured 0.5), and the mean absolute error was 0.18 eV (20% of the mean size) in rev-vdW-DF2, 0.33 (37%) in r²SCAN+rVV10, 0.18 (21%) in optB88-vdW and 0.27 (30%) in RPBE. These are too few for a pass."], "members": [{"member": "none", "rev-vdW-DF2": 1.24, "r²SCAN+rVV10": 1.31, "optB88-vdW": 1.24, "RPBE": 1.46}, {"member": "Al(CH3)*, 6 in the cell, or 5.9 a nm²", "note": "The saddle's mode hardly changes the reacting Ir–C distance, so it's mainly another motion, such as a turn, a slide or an approach to the slab. Its own record lists doubts. ", "r²SCAN+rVV10": 2.2, "optB88-vdW": 1.86, "RPBE": 2.01}]}]}